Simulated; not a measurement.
{"formula": "Co2Fe3Nb(PO4)6", "space_group": "R3", "property": "effective masses", "method": {"name": "r²SCAN+U without spin–orbit coupling or phonons, as the bare bands' conductivity masses, averaged over each edge's carriers at 300 K", "program": "The DFT code and BoltzTraP2 26.3.1"}, "notes": ["A carrier's mass is the harmonic mean over directions.", "The distance to the next band is the least at one k-point, among the states within 0.1 eV of the edge.", "The masses are averaged over magnetic domains.", "A density-of-states mass is that of one band with both spins which would hold as many carriers.", "The moments are held in their order, which a real crystal may have lost at 300 K. Another order, even of nearly the same energy, can halve or double a heavy mass.", "These masses can depend strongly on the U, and with the same U two codes differed by a quarter in one of our tests. Real carriers in such a crystal may hop as small polarons, which are left out.", "Coordinates of k are in the reciprocal axes of the conventional cell.", "The remaining notes are on the crystal's structure and ground state.", "In our tests on oxides, the gap in r²SCAN with a U missed measured ones by 0.5 eV on average, and was about as often too wide as too narrow.", "r²SCAN+U can choose the wrong magnetic order, or give one to a crystal that really has none."], "caution": "Some of these results are doubtful; see the notes after them.", "structure": {"cell": {"a": 8.597, "c": 20.653}, "sites": [["Co", "3a", 0, 0, -0.0009], ["Co", "3a", 0, 0, 0.4961], ["Fe", "3a", 0, 0, 0.1412], ["Fe", "3a", 0, 0, 0.3515], ["Fe", "3a", 0, 0, 0.639], ["Nb", "3a", 0, 0, 0.8518], ["P", "9b", 0.0043, 0.7095, 0.2457], ["P", "9b", 0.0341, 0.3669, 0.4093], ["O", "9b", 0.001, 0.803, 0.3072], ["O", "9b", 0.0109, 0.1944, 0.8035], ["O", "9b", 0.0104, 0.8307, 0.9185], ["O", "9b", 0.0207, 0.185, 0.4216], ["O", "9b", 0.1395, 0.4658, 0.3503], ["O", "9b", 0.144, 0.6794, 0.8517], ["O", "9b", 0.1667, 0.4861, 0.7378], ["O", "9b", 0.1693, 0.6864, 0.2374]], "relaxed_in": "r²SCAN+U (U = 2.3 eV on Co and 2.5 eV on Fe)", "starting_structure": "a calculated one from the Alexandria database"}, "values": {"electron_mass_mₑ": 25, "electron_masses_by_direction_mₑ": {"in the ab plane": 34, "along c": 16}, "electron_density_of_states_mass_mₑ": 7.3, "effective_density_of_conduction_states_at_300_K_per_cm3": 5e+20, "conduction_bottom_at": "Γ", "distance_to_the_next_conduction_band_of_its_spin_eV": 0.0, "distance_to_the_conduction_bottom_of_the_other_spin_eV": 0.19, "hole_mass_mₑ": 10, "hole_masses_by_direction_mₑ": {"in the ab plane": 10, "along c": 9.8}, "hole_density_of_states_mass_mₑ": 5.2, "effective_density_of_valence_states_at_300_K_per_cm3": 3e+20, "valence_top_at": "near k = (0.04, 0.28, 1.05)", "distance_to_the_next_valence_band_of_its_spin_eV": 0.02, "distance_to_the_valence_top_of_the_other_spin_eV": 0.11}, "ground_state": {"method": "r²SCAN+U", "program": "dft", "energy_above_hull_meV_per_atom": 27, "magnetic_order": "ferrimagnetic", "kind_of_order_is_decided_in_this_method": false}, "notes_on_the_results": {"notes": ["HSE06 puts the valence top at zone-boundary point k = (0, 0.5, 1), so the holes' masses may differ from these.", "The remaining notes are on the crystal's structure and ground state.", "The magnetic order is undecided, since the lowest states are too close to rank with confidence."], "on_the_method": {"known_error": "We have no test on magnets or on bands as narrow as its electrons' and holes', whose masses depend strongly on the functional and the U, and whose real carriers often hop as small polarons."}}, "run_times": {"this_property": ["r²SCAN+U single point with band energies, 5 runs (36 atoms, 90 k-points, spin-polarised): from 87 s (bands at 1 k-point) to 7.3 min (bands at 320 k-points) on 16 vCPUs (AMD EPYC), summing to 23 min.", "BoltzTraP2, band interpolation and Boltzmann transport (36 atoms, 25 bands, 313 irreducible k-points): 7 s on 4 vCPUs (AMD EPYC).", "Together these used 6.0 vCPU-hours."]}}